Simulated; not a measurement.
{"fragment": "CHCHCC", "formula": "C4H2", "face": "RhAl(110)", "about": "Part of a network of reactions for the thermal atomic layer deposition of RhAl on itself. The slab was cut from the crystal at rev-vdW-DF2's lattice (a = 2.990 Å), and is 6.4 Å thick, with its lowest 50% of atoms held and Al and Rh outermost. In rev-vdW-DF2 it had the lowest surface energy of 8 endings of 5 low-index faces that aren't polar, each in its smallest cell, at chemical potentials midway between those of the film's equilibria with its two neighbouring solids. In rev-vdW-DF2's tests of this slab with Cl, CO and an adatom, a finer k-mesh than the energies' moved an energy of adsorption by up to 0.04 eV (2.3%), a wider cell (where the site was the same) by 0.009 eV (0.5%), and more held layers by 0.06 eV (3.7%), where the percentages are of those energies' mean size.", "method": "Plane-wave PAW DFT. rev-vdW-DF2 made the structures and vibrations, from starts that learned potentials proposed, and r²SCAN+rVV10, optB88-vdW and RPBE are single points on those structures. optB88-vdW is close kin to rev-vdW-DF2, so their agreement shows little, and RPBE has no dispersion, so it binds large fragments too weakly. A star marks what is adsorbed. Each fragment is alone in its cell on a clean face, where a film that grows is crowded and rough. Energies are electronic, with no zero-point energy unless they say so. The slab is Al32Rh32, with its lowest 32 atoms held, in a cell of 1.01 nm² by 22.5 Å, with a dipole correction. Its k-mesh is 2×2 shifted for structures and 3×3 for energies, which are extrapolated from a Gaussian smearing of 0.2 eV. Each energy had a search for lower electronic states. rev-vdW-DF2's also tested for a magnet, and the other methods have spin only where it found one. Free molecules and solids were relaxed in rev-vdW-DF2 too, in cells and meshes of their own, and each method has one cutoff for them and the slab. Atoms count as bonded within 1.22 times the sum of their covalent radii plus 0.1 Å, and hollows of different stacking aren't told apart. Wavenumbers are with the slab held still, so by the reduced mass the stretch of a bond to one of its atoms is too low, by up to about half where that atom is much the lighter.", "search": "The learned potential PET-MAD relaxed 112 starts, which were made by docking it at random sites. It then tried 64 changes to the lowest. Another learned potential relaxed 144 more starts. DFT relaxed 5 of the proposed structures.", "known_errors": ["Against 9 binding energies of H, O and small molecules on Ru, Rh and Ir, derived from measurements, the mean absolute error was 0.33 eV (29% of the mean size) in rev-vdW-DF2, 0.49 (43%) in r²SCAN+rVV10, 0.33 (29%) in optB88-vdW and 0.29 (25%) in RPBE. In rev-vdW-DF2, all of them were too strong. RPBE's error is mostly that of NH₃ and two alkanes, which it binds too weakly or not at all. In rev-vdW-DF2, 7 differences between them of over 0.2 eV (0.61 on average) were 25% off, and 100% had the right sign. So rev-vdW-DF2 missed our pass mark (0.2 eV and 25%, with differences under 50% off and 85% right in sign). Trends between faces are barely tested. No measured case had a halogen, a precursor or a large ligand, or was on Mo or a compound.", "A random 75 early fragments were searched again, about three times as hard and from another seed. In rev-vdW-DF2 that found a state over 0.1 eV lower (3% of a mean formation energy) in 6 of them, by at most 0.8 eV. The larger ones among them had had about 50 to 65 starts on PET-MAD, where later ones have 112."], "first_starts_that_became_something_else_on_PET-MAD": {"[C]1[C]2[CH][CH]12*": 1, "CHCCC* + H*": 1}, "formation_energy_eV": {"reaction": "4 CH4(g) → CHCHCC* + 7 H2(g)", "rev-vdW-DF2": 5.89, "r²SCAN+rVV10": 6.41, "optB88-vdW": 5.93, "RPBE": 7.12, "range": "1.23 eV, 19% of their mean size (0.52 eV without RPBE)", "signs": "agree"}, "in_rev-vdW-DF2": {"bonded": "C to 1 Al and 2 Rh; C to 1 Al and 1 Rh (×2)", "bonds_to_the_slab_Å": {"C1–Rh(s)": [1.99, 2.33], "C1–Al(s)": [2.18], "C2–Al(s)": [2.26], "C2–Rh(s)": [2.32], "C5–Rh(s)": [2.1], "C5–Al(s)": [2.33]}, "own_bonds_Å": {"C1–C2": 1.29, "C2–C3": 1.43, "C3–H4": 1.1, "C3–C5": 1.38, "C5–H6": 1.1}, "bader_charge_e": -1.27, "bader_charges_e": {"C1": -0.43, "C2": -0.51, "C3": -0.02, "H4": 0.06, "C5": -0.41, "H6": 0.04}, "work_function_eV": {"clean": 5.05, "with_it": 4.65}, "d_band_centre_of_the_bonded_atoms_when_clean_eV": -1.61, "largest_move_of_a_slab_atom_Å": 0.2, "wavenumbers_cm-1": "130 205 229 266 295 353 409 433 630 715 901 910 1129 1252 1397 1762 3008 3031", "poses_and_their_eV_above_it_on_the_structures_mesh": [["C to 1 Al and 2 Rh; C to 1 Al and 1 Rh (×2)", 0.0], ["C to 1 Al and 2 Rh; C to 1 Rh; C to 1 Al and 1 Rh", 0.08], ["C to 1 Al and 2 Rh; C to 1 Al and 1 Rh (×2); C to 1 Al", 0.09], ["C to 2 Al and 1 Rh; C to 2 Al; C to 1 Rh; C to 1 Al and 2 Rh", 0.22]], "structure_Å": "C1 0.00 0.00 1.32; C2 -1.13 -0.52 1.67; C3 -2.39 -0.68 2.34; H4 -2.37 -1.13 3.34; C5 -3.57 -0.31 1.74; H6 -4.45 -0.49 2.36; Al(s) -1.42 0.83 -0.12; Rh(s) -0.39 -1.79 -0.13; Rh(s) 1.28 0.58 -0.09; Al(s) -3.05 -1.78 0.00; Rh(s) -3.98 0.66 -0.08"}, "run_times": ["a search for a fragment's poses with the learned potential PET-MAD (70 atoms): 358 s on 16 vCPUs (AMD EPYC).", "relaxations with a learned potential, and not DFT (70 atoms): 18 s on one shared H100.", "rev-vdW-DF2 relaxation of a slab, 6 runs (64 to 70 atoms): 21 to 353 s each on 16 vCPUs (AMD EPYC, Intel Xeon).", "rev-vdW-DF2 single point on a slab, with a search for lower electronic states, 4 runs (64 to 70 atoms): 12 to 629 s each on 16 vCPUs (AMD EPYC, Intel Xeon).", "r²SCAN+rVV10 single point on a slab, with a search for lower electronic states, 2 runs (64 to 70 atoms): 55 to 219 s each on 16 vCPUs (AMD EPYC, Intel Xeon).", "optB88-vdW single point on a slab, with a search for lower electronic states, 2 runs (64 to 70 atoms): 19 to 34 s each on 16 vCPUs (AMD EPYC).", "RPBE single point on a slab, with a search for lower electronic states, 2 runs (64 to 70 atoms): 16 to 20 s each on 16 vCPUs (AMD EPYC).", "rev-vdW-DF2 force constants of an adsorbate by finite differences in the DFT code (70 atoms): 429 s on 16 vCPUs (AMD EPYC)."]}